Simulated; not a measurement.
{"step": "SiIOH* → OH* + SiI*", "face": "hexagonal MoSi₂(10-11)", "about": "Part of a network of reactions for the thermal atomic layer deposition of MoSi2 on itself. The slab was cut from the crystal at rev-vdW-DF2's lattice (a = 4.612, c = 6.600 Å), and is 6.8 Å thick, with its lowest 45% of atoms held and Si outermost. In rev-vdW-DF2 it had the lowest surface energy, by only 0.7%, of 24 endings of 6 low-index faces that aren't polar, each in its smallest cell, at chemical potentials midway between those of the film's equilibria with its two neighbouring solids. In rev-vdW-DF2's tests of this slab with Cl, CO and an adatom, a finer k-mesh than the energies' moved an energy of adsorption by up to 0.02 eV (1.5%), a wider cell (where the site was the same) by 0.02 eV (1.3%), and more held layers by 0.03 eV (2.0%), where the percentages are of those energies' mean size. The solid MoSi2 of a cycle's reactions is the usual form, against which this one's static energy is +0.028 eV an atom in rev-vdW-DF2. The film is taken to be this form of the crystal, though it may grow in another, or be amorphous.", "method": "Plane-wave PAW DFT in our DFT code. rev-vdW-DF2 made the structures and vibrations, from starts that learned potentials proposed, and r²SCAN+rVV10, optB88-vdW and RPBE are single points on those structures. optB88-vdW is close kin to rev-vdW-DF2, so their agreement shows little, and RPBE has no dispersion, so it binds large fragments too weakly. A star marks what is adsorbed. Each fragment is alone in its cell on a clean face, where a film that grows is crowded and rough. Energies are electronic, with no zero-point energy unless they say so. The slab is Mo18Si42, with its lowest 27 atoms held, in a cell of 1.07 nm² by 22.5 Å, with a dipole correction. Its k-mesh is 2×2 shifted for structures and 3×3 for energies, which are extrapolated from a Gaussian smearing of 0.2 eV. Each energy had a search for lower electronic states. rev-vdW-DF2's also tested for a magnet, and the other methods have spin only where it found one. Wavenumbers are with the slab held still, so by the reduced mass the stretch of a bond to one of its atoms is too low, by up to about half where that atom is much the lighter. Reactants and products are each at their lowest found, and apart, from runs that aren't among those timed here. Atoms count as bonded within 1.22 times the sum of their covalent radii plus 0.1 Å, and hollows of different stacking aren't told apart.", "search": "The learned potential PET-MAD began 18 scans and 40 guesses with the bonds half made, and refined the lowest, which it also tried at 24 other places. Another learned potential climbed from 32 copies of the lowest tops. DFT tried 2 of the lowest paths, and a lower one may exist. Moves between sites and conformers are taken to be faster than the step. One calculator jumped between all these structures, which is the likely cause of any warning on its trajectory's energy.", "known_errors": ["Against 15 barriers of small molecules on Ru, Rh, Ir and NiAl, derived from measurements (three are those of functionals that match molecular beams, one of them RPBE), the mean absolute error was 0.41 eV (46% of the mean size) in rev-vdW-DF2, 0.50 (55%) in r²SCAN+rVV10, 0.35 (39%) in optB88-vdW and 0.16 (18%) in RPBE. On average rev-vdW-DF2 put the 7 from the gas 0.56 eV (77%) too low, the 5 splittings on the surface 0.29 eV (31%) too low and the 3 recombinations 0.28 eV (22%) too high. In rev-vdW-DF2, 29 differences between them of over 0.2 eV (0.87 on average) were 58% off, and 86% had the right sign. So rev-vdW-DF2 missed our pass mark (0.2 eV and 25%, with differences under 50% off and 85% right in sign). RPBE met it. Trends between faces are barely tested. No measured case had a halogen, a precursor or a large ligand, or was on Mo or a silicide.", "A random 162 steps were searched again on PET-MAD alone, about three times as hard and from another seed. In rev-vdW-DF2 its top was over 0.1 eV lower (about 14% of a typical barrier) in 24, and that much higher in 11. Only 10 of the lower ones were converged saddles that lead to the products, and those were at most 0.5 eV lower.", "As a test of the program alone, VASP made r²SCAN+rVV10 single points on the same structures for 1099 steps of smaller fragments without spin. Its barriers differed from our DFT code's by a mean 0.004 eV (0.6% of their mean size), and by at most 0.03."], "outcome": "The top is a saddle that was converged on DFT's forces, with a negative curvature along its mode. DFT relaxations from its two sides gave the structures before and after it. Those could stop at 0.05 eV/Å, so either may be a shelf and no true minimum.", "top_above_the_reactants_eV": {"rev-vdW-DF2": 0.21, "r²SCAN+rVV10": 0.21, "optB88-vdW": 0.2, "RPBE": 0.15, "range": "0.06 eV, 31% of their mean size (0.01 eV without RPBE)"}, "reaction_energy_eV": {"rev-vdW-DF2": -0.26, "r²SCAN+rVV10": -0.37, "optB88-vdW": -0.3, "RPBE": -0.29, "range": "0.11 eV, 36% of their mean size (0.11 eV without RPBE)", "signs": "agree"}, "rates": {"about": "By transition-state theory, at kT/h over the highest in free energy of the top and the two sides, with no tunnelling, diffusion or count of equivalent paths. Where two fragments meet, a constant is per site, and is to be multiplied by both coverages. The adsorbate's atoms vibrate harmonically on a rigid slab, with imaginary modes and those under 50 cm⁻¹ raised to that, which understates the entropy of what is loosely bound.", "°C": [200, 300, 400], "forward": {"rev-vdW-DF2_zero_point_change_to_the_top_eV": -0.02, "rev-vdW-DF2_prefactor_over_the_top_at_300_°C_per_s": "5.8e+12", "log10_rate_constant_per_s": {"rev-vdW-DF2": [10.7, 11.1, 11.3], "r²SCAN+rVV10": [10.7, 11.1, 11.4], "optB88-vdW": [10.8, 11.1, 11.4], "RPBE": [11.3, 11.6, 11.8], "range": [0.6, 0.5, 0.5], "range_without_RPBE": [0.1, 0.0, 0.1]}}, "backward": {"rev-vdW-DF2_zero_point_change_to_the_top_eV": -0.01, "rev-vdW-DF2_prefactor_over_the_top_at_300_°C_per_s": "4.3e+12", "log10_rate_constant_per_s": {"rev-vdW-DF2": [7.7, 8.5, 9.2], "r²SCAN+rVV10": [6.6, 7.6, 8.4], "optB88-vdW": [7.4, 8.3, 9.0], "RPBE": [8.0, 8.8, 9.4], "range": [1.4, 1.2, 1.0], "range_without_RPBE": [1.1, 0.9, 0.8]}}}, "in_rev-vdW-DF2": {"apart": {"SiIOH*": "O to 1 Si; Si to 2 Mo and 3 Si", "OH*": "O to 1 Mo and 1 Si", "SiI*": "Si to 2 Mo and 3 Si"}, "along_the_path": {"before": {"eV_against_the_top_on_the_structures_mesh": -0.04, "parting_O1–Si3_Å": 1.93, "bonded": "O to 1 Si; Si to 2 Mo and 2 Si"}, "top": {"eV_against_the_top_on_the_structures_mesh": 0.0, "parting_O1–Si3_Å": 2.25, "bonded": "O to 1 Si; Si to 2 Mo and 3 Si"}, "after": {"eV_against_the_top_on_the_structures_mesh": -0.23, "parting_O1–Si3_Å": 3.21, "bonded": "O to 1 Si; Si to 2 Mo and 3 Si"}}, "at_the_top": {"bonds_to_the_slab_Å": {"O1–Si(s)": [1.76], "Si3–Mo(s)": [2.49, 2.54], "Si3–Si(s)": [2.58, 2.78, 2.93]}, "own_bonds_Å": {"O1–H2": 0.98, "O1–Si3": 2.25, "Si3–I4": 2.49}, "bader_charge_e": -0.67, "bader_charges_e": {"O1": -1.38, "H2": 0.56, "Si3": 0.56, "I4": -0.41}, "work_function_eV": {"clean": 5.07, "with_it": 4.87}, "d_band_centre_of_the_bonded_atoms_when_clean_eV": -0.19, "largest_move_of_a_slab_atom_Å": 0.18, "wavenumbers_cm-1": "141i 30 43 105 188 207 236 410 521 598 853 3503", "structure_Å": "O1 0.00 0.00 1.22; H2 0.71 -0.47 1.71; Si3 -1.79 -1.16 0.53; I4 -2.15 -2.08 2.83; Si(s) 0.22 0.04 -0.52; Mo(s) -0.85 -2.26 -1.56; Mo(s) -2.28 0.57 -1.19; Si(s) -2.99 -3.57 -0.63; Si(s) -4.49 -0.79 0.00"}}, "run_times": ["a search for a fragment's poses with the learned potential PET-MAD (64 atoms): 680 s on 16 vCPUs (Intel Xeon).", "a search for a step's saddles with the learned potential PET-MAD (64 atoms): 824 s on 16 vCPUs (AMD EPYC).", "rev-vdW-DF2 search for a saddle and its ends in our DFT code, with the learned potential PET-MAD choosing the steps (64 atoms): 487 s on 16 vCPUs (AMD EPYC).", "rev-vdW-DF2 relaxation of a slab in our DFT code (60 atoms): 35 s on 16 vCPUs (Intel Xeon).", "rev-vdW-DF2 single point on a slab in our DFT code, with a search for lower electronic states, 3 runs (60 to 64 atoms): 17 to 270 s each on 16 vCPUs (AMD EPYC, Intel Xeon).", "r²SCAN+rVV10 single point on a slab in our DFT code, with a search for lower electronic states, 2 runs (60 to 64 atoms): 61 to 113 s each on 16 vCPUs (AMD EPYC).", "optB88-vdW single point on a slab in our DFT code, with a search for lower electronic states, 2 runs (60 to 64 atoms): 101 s each on 16 vCPUs (Intel Xeon).", "RPBE single point on a slab in our DFT code, with a search for lower electronic states, 2 runs (60 to 64 atoms): 18 to 34 s each on 16 vCPUs (AMD EPYC, Intel Xeon).", "searches for saddles and their ends with a learned potential, and not DFT (64 atoms): 24 s on one shared H100.", "rev-vdW-DF2 force constants of an adsorbate by finite differences in our DFT code (64 atoms): 256 s on 16 vCPUs (Intel Xeon)."]}